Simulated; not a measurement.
{"material": "amorphous SiO₂/largely crystalline HfO₂ with an oxide layer of 75% Ta and 25% Mo", "family": "dipole layers between amorphous silica and largely crystalline hafnia", "design": {"dopant": "Mo", "codopant": "Ta", "share": 75}, "added_cations_1e14_per_cm2": {"Mo": 1.81, "Ta": 5.44}, "method": "Learned potentials made this structure. NEP89 quenched the two films, and PET-MAD relaxed them, and then, with every mass set to 25 u, melted the middle of the stack at 5000 K, held it at 3200 K for 4.5 ps, cooled it to 1400 K in 9 ps and then to 100 K, and relaxed it. r²SCAN at 500 eV (PAW, Γ point, dipole correction) then relaxed it for up to 12 steps, towards 0.12 eV/Å. Atoms tagged 0 stayed where the potentials put them, and those tagged 2 moved as one body. The undoped stacks' and crystalline oxides' values were calculated beforehand in the DFT code, with the same PAW files. A threshold shift is the vacuum step of a blank, which is the same stack with a layer of HfO₂, less this stack's.", "check_against_measurements": "This method missed its check: for six elements, differences between mean shifts were 0.32 V off, where 0.25 was allowed and predicting no change gives 0.44. That supports a large change's direction, and not its size. The other quantities are unchecked. No measured shift was compared for Mo.", "limits": "There is no silicon channel, gate metal or fixed charge, and the layer was put at the interface by hand. The potentials have no explicit long-range electrostatics. PET-MAD's energies favour large dipoles more than r²SCAN's do, so it probably exaggerates differences between layers. The slab's free faces can set its gap. The melt's height is fixed by an assumed volume for each oxide, which the added thickness mostly repeats.", "note": "This is one small glass. Its step scatters from glass to glass by 0.6 to 1.2 V, depending on the layer, so only the mean of many is a prediction. A state's shares are as the DFT code divides it among the atoms, and another division would give other shares.", "zero_of_the_shifts": "The blank only adds HfO₂ to HfO₂, which should shift nothing, yet its vacuum step lies 0.26 ± 0.05 V from that of the stack with no layer, for an unknown cause. So the zero of these shifts is unsure by about that much, and those from the blank were mostly more negative than the measured ones.", "threshold_shift_of_all_cells_V": {"mean": -0.332, "standard_error": 0.071, "cells": 123, "mean_from_the_stack_with_no_layer": -0.061}, "r2SCAN": {"vacuum_step_hafnia_less_silica_eV": -0.357, "slab_gap_eV": 2.216, "highest_filled_state_shares": {"O": 0.96, "Si": 0.0, "Hf": 0.04, "Mo": 0.0, "Ta": 0.0}, "lowest_empty_state_shares": {"O": 0.38, "Si": 0.01, "Hf": 0.03, "Mo": 0.56, "Ta": 0.02}, "threshold_shift_V": -1.136, "largest_force_left_eV_per_angstrom": 0.656, "dopants": {"Mo": {"effective_coordination_number": 4.11, "oxygen_bond_angstrom": 1.803, "share_of_its_oxygens_on_Si": 0.11, "share_of_its_oxygens_on_Hf": 0.56}, "Ta": {"effective_coordination_number": 4.6, "oxygen_bond_angstrom": 1.915, "share_of_its_oxygens_on_Si": 0.04, "share_of_its_oxygens_on_Hf": 0.73}}, "Si_O_Si_bridges": 47, "oxygens_on_one_Si": 2, "O_O_bonds": 0}, "HSE06_on_that_structure": {"vacuum_step_hafnia_less_silica_eV": -0.4, "slab_gap_eV": 3.254}, "structure_from_the_learned_potentials": {"cell_angstrom": [10.5, 10.5, 30.0], "elements": "O Si Si O O Si Si O O Si O O Si O O O O O Si O O O O O O O O O Si O O Si O O O Si Si O O O Si O O O Si O O Si O O Si Si Si O Si O O O O Si O O Si Si Si O Si Si O O O O Hf Hf O Hf Hf O O O Hf Hf O O O O O O O O O O Hf O O O Hf Hf Hf O O O O O O Hf O Hf O O O O O O O O O Hf Hf Hf O O O Hf O O O Hf O O Hf Hf Hf O O Hf O O Hf O O Hf O Hf Mo O O O O Ta Ta O Ta O O O O O O Mo Ta O O O Ta O O O O O Ta O O", "tags": "10001011111010010011000010101010111011110000100001011100011010100010011012111211221212221212222112122111222112121122222121111112121121222211112211111111111111111111111111111", "positions_angstrom": [[10.282, 0.047, 9.965], [2.773, 7.508, 6.046], [5.548, 6.995, 6.85], [3.584, 1.217, 7.791], [2.565, 1.86, 9.982], [3.217, 6.475, 8.556], [10.38, 4.902, 10.525], [2.819, 2.699, 12.314], [4.139, 10.17, 9.978], [4.505, 9.793, 11.538], [8.237, 2.534, 9.179], [2.497, 7.604, 7.645], [2.289, 1.214, 12.763], [8.548, 8.969, 5.888], [0.393, 4.509, 6.624], [10.217, 8.847, 12.036], [6.854, 7.806, 7.362], [10.115, 5.268, 8.988], [3.881, 1.138, 9.345], [4.483, 8.188, 11.776], [9.142, 8.653, 8.458], [6.147, 5.694, 6.088], [2.276, 0.732, 5.658], [8.913, 0.657, 7.425], [1.255, 4.076, 10.683], [10.33, 0.14, 5.281], [0.804, 0.829, 12.241], [8.212, 4.478, 7.332], [10.141, 10.4, 11.593], [4.796, 1.503, 5.508], [9.138, 4.045, 11.141], [2.027, 4.667, 6.578], [3.071, 6.68, 10.122], [8.661, 0.265, 12.095], [5.188, 2.041, 9.712], [0.05, 9.358, 8.879], [5.303, 3.66, 9.509], [3.383, 0.07, 12.424], [5.984, 10.333, 11.923], [1.977, 7.753, 12.161], [6.69, 4.342, 6.789], [7.545, 0.778, 5.165], [4.416, 7.71, 5.894], [2.776, 3.269, 6.168], [7.278, 0.592, 11.336], [5.593, 3.934, 7.931], [2.401, 5.958, 5.61], [9.656, 5.201, 7.44], [9.346, 6.672, 6.829], [7.209, 2.197, 11.58], [8.824, 0.057, 5.893], [2.636, 3.274, 10.788], [0.616, 7.737, 11.305], [0.828, 8.222, 9.761], [1.202, 10.078, 5.986], [2.55, 5.073, 8.066], [4.798, 6.534, 8.21], [5.296, 5.787, 14.287], [3.904, 4.128, 10.199], [6.364, 1.635, 5.922], [6.582, 4.296, 10.28], [6.475, 1.238, 7.504], [7.829, 3.291, 10.571], [3.366, 1.736, 6.275], [7.773, 1.135, 8.487], [0.888, 9.844, 7.576], [3.337, 7.03, 11.674], [8.456, 7.984, 7.154], [6.737, 3.186, 5.677], [3.47, 5.66, 12.514], [7.405, 0.186, 9.751], [1.851, 8.677, 5.392], [2.892, 0.806, 19.609], [4.673, 2.23, 24.41], [4.348, 6.735, 17.842], [8.056, 3.237, 20.728], [1.389, 8.659, 20.642], [2.922, 1.081, 24.834], [1.226, 10.002, 19.141], [4.524, 0.231, 15.351], [2.92, 10.147, 23.306], [6.426, 10.146, 23.304], [0.891, 4.625, 19.09], [4.673, 3.483, 22.828], [8.428, 4.223, 19.042], [6.425, 8.773, 24.774], [9.923, 8.772, 24.786], [8.184, 8.735, 22.823], [10.388, 7.322, 20.284], [2.921, 6.334, 24.835], [7.896, 6.743, 20.152], [4.673, 0.758, 23.019], [9.92, 4.892, 23.31], [8.172, 6.01, 23.015], [6.424, 1.081, 24.833], [2.657, 10.129, 21.235], [8.417, 8.561, 20.723], [4.672, 7.48, 24.406], [4.736, 3.396, 20.696], [1.165, 8.734, 22.823], [8.175, 3.485, 22.826], [10.007, 9.859, 21.142], [2.096, 9.13, 15.169], [3.033, 7.66, 19.768], [1.172, 0.761, 23.017], [2.92, 4.894, 23.313], [4.672, 6.008, 23.02], [1.062, 3.428, 20.788], [0.103, 6.434, 14.981], [6.424, 3.522, 24.781], [2.968, 2.28, 20.961], [8.175, 0.761, 23.014], [6.215, 4.942, 16.869], [1.592, 6.765, 17.634], [1.172, 3.483, 22.83], [2.919, 8.773, 24.774], [6.423, 6.332, 24.833], [8.175, 2.228, 24.408], [6.423, 4.894, 23.31], [1.156, 3.065, 17.522], [4.674, 8.733, 22.823], [1.2, 2.038, 19.268], [3.48, 9.232, 17.226], [6.271, 0.559, 19.471], [6.435, 4.491, 21.227], [9.849, 4.664, 21.188], [2.907, 4.029, 17.557], [8.174, 7.48, 24.406], [10.279, 8.755, 16.429], [9.918, 3.52, 24.784], [9.974, 0.668, 19.366], [10.076, 4.475, 14.814], [1.169, 7.481, 24.407], [2.821, 4.816, 20.94], [9.92, 6.329, 24.835], [9.923, 10.142, 23.308], [9.923, 1.077, 24.835], [1.17, 6.009, 23.019], [2.822, 5.663, 18.966], [6.331, 2.012, 20.83], [9.809, 2.096, 20.814], [8.423, 8.608, 17.023], [2.923, 3.523, 24.786], [1.172, 2.227, 24.412], [4.462, 8.41, 18.379], [2.163, 1.293, 14.392], [8.752, 9.45, 18.9], [6.188, 8.843, 18.12], [8.881, 2.68, 15.221], [6.766, 5.907, 15.331], [9.342, 5.866, 19.325], [7.198, 7.668, 15.715], [4.949, 3.575, 17.291], [9.015, 6.731, 17.725], [4.477, 10.01, 19.524], [4.239, 3.704, 15.502], [10.073, 1.589, 17.44], [2.819, 6.496, 15.245], [8.018, 1.469, 18.884], [2.882, 0.185, 15.691], [1.172, 7.524, 16.003], [6.386, 2.334, 16.968], [1.566, 4.224, 14.285], [7.981, 0.016, 16.285], [3.31, 5.02, 14.344], [8.205, 5.189, 14.428], [4.632, 2.011, 18.907], [10.454, 6.265, 11.379], [10.409, 4.263, 16.666], [4.712, 4.57, 19.041], [8.252, 1.767, 16.692], [6.841, 9.844, 20.942], [2.474, 1.264, 17.128]]}, "structure_after_r2SCAN": {"cell_angstrom": [10.5, 10.5, 30.0], "elements": "O Si Si O O Si Si O O Si O O Si O O O O O Si O O O O O O O O O Si O O Si O O O Si Si O O O Si O O O Si O O Si O O Si Si Si O Si O O O O Si O O Si Si Si O Si Si O O O O Hf Hf O Hf Hf O O O Hf Hf O O O O O O O O O O Hf O O O Hf Hf Hf O O O O O O Hf O Hf O O O O O O O O O Hf Hf Hf O O O Hf O O O Hf O O Hf Hf Hf O O Hf O O Hf O O Hf O Hf Mo O O O O Ta Ta O Ta O O O O O O Mo Ta O O O Ta O O O O O Ta O O", "tags": "10001011111010010011000010101010111011110000100001011100011010100010011012111211221212221212222112122111222112121122222121111112121121222211112211111111111111111111111111111", "positions_angstrom": [[10.285, 0.058, 9.96], [2.773, 7.508, 6.046], [5.548, 6.995, 6.85], [3.584, 1.217, 7.791], [2.553, 2.025, 9.919], [3.217, 6.475, 8.556], [10.382, 4.976, 10.537], [2.762, 2.818, 12.306], [4.08, 10.278, 9.992], [4.471, 9.941, 11.548], [8.252, 2.536, 9.16], [2.497, 7.604, 7.645], [2.253, 1.347, 12.803], [8.548, 8.969, 5.888], [0.393, 4.509, 6.624], [10.352, 8.93, 12.082], [6.854, 7.806, 7.362], [10.115, 5.268, 8.988], [3.856, 1.235, 9.345], [4.477, 8.344, 11.742], [9.142, 8.653, 8.458], [6.147, 5.694, 6.088], [2.276, 0.732, 5.658], [8.913, 0.657, 7.425], [1.318, 4.274, 10.712], [10.33, 0.14, 5.281], [0.782, 0.955, 12.227], [8.212, 4.478, 7.332], [10.167, 10.454, 11.599], [4.796, 1.503, 5.508], [9.183, 4.054, 11.113], [2.027, 4.667, 6.578], [3.136, 6.69, 10.135], [8.665, 0.24, 12.09], [5.183, 2.101, 9.724], [0.05, 9.358, 8.879], [5.329, 3.714, 9.524], [3.343, 0.203, 12.431], [5.96, 10.452, 11.926], [2.011, 7.649, 12.17], [6.69, 4.342, 6.789], [7.545, 0.778, 5.165], [4.416, 7.71, 5.894], [2.776, 3.269, 6.168], [7.291, 0.63, 11.342], [5.593, 3.934, 7.931], [2.401, 5.958, 5.61], [9.656, 5.201, 7.44], [9.346, 6.672, 6.829], [7.268, 2.234, 11.573], [8.824, 0.057, 5.893], [2.651, 3.392, 10.79], [0.654, 7.775, 11.321], [0.848, 8.238, 9.767], [1.202, 10.078, 5.986], [2.55, 5.073, 8.066], [4.798, 6.534, 8.21], [5.977, 6.522, 14.349], [3.959, 4.218, 10.244], [6.364, 1.635, 5.922], [6.636, 4.33, 10.257], [6.475, 1.238, 7.504], [7.873, 3.313, 10.549], [3.366, 1.736, 6.275], [7.773, 1.135, 8.487], [0.888, 9.844, 7.576], [3.445, 7.104, 11.675], [8.456, 7.984, 7.154], [6.737, 3.186, 5.677], [3.892, 5.893, 12.662], [7.402, 0.204, 9.757], [1.851, 8.677, 5.392], [3.885, 1.842, 19.726], [5.719, 3.29, 24.463], [5.255, 7.866, 17.796], [9.065, 4.231, 20.8], [2.396, 9.693, 20.708], [3.968, 2.142, 24.887], [2.273, 11.026, 19.18], [4.976, 1.318, 14.763], [3.966, 11.208, 23.359], [7.471, 11.206, 23.358], [1.878, 5.709, 19.15], [5.718, 4.543, 22.881], [9.395, 5.265, 19.168], [7.471, 9.833, 24.828], [10.969, 9.832, 24.839], [9.23, 9.795, 22.876], [11.402, 8.358, 20.395], [3.966, 7.394, 24.888], [8.927, 7.78, 20.23], [5.719, 1.818, 23.072], [10.966, 5.952, 23.364], [9.218, 7.071, 23.068], [7.47, 2.141, 24.886], [3.678, 11.156, 21.299], [9.461, 9.594, 20.776], [5.718, 8.541, 24.46], [5.731, 4.477, 20.769], [2.21, 9.795, 22.876], [9.221, 4.545, 22.879], [11.054, 10.911, 21.18], [3.118, 9.727, 15.361], [4.036, 8.721, 19.778], [2.218, 1.822, 23.07], [3.965, 5.954, 23.366], [5.717, 7.068, 23.073], [2.085, 4.464, 20.798], [0.926, 7.2, 15.036], [7.47, 4.583, 24.834], [3.955, 3.326, 21.052], [9.221, 1.822, 23.067], [7.114, 5.832, 16.896], [2.477, 7.791, 17.748], [2.217, 4.544, 22.884], [3.964, 9.834, 24.827], [7.468, 7.393, 24.886], [9.221, 3.288, 24.461], [7.468, 5.955, 23.363], [2.114, 4.077, 17.364], [5.72, 9.793, 22.876], [2.272, 3.102, 19.198], [4.627, 10.528, 17.19], [7.293, 1.584, 19.504], [7.454, 5.515, 21.272], [10.884, 5.703, 21.249], [3.855, 5.077, 17.605], [9.22, 8.541, 24.459], [11.124, 9.68, 16.342], [10.964, 4.581, 24.837], [11.022, 1.688, 19.387], [10.812, 5.298, 15.014], [2.215, 8.542, 24.46], [3.866, 5.868, 20.968], [10.965, 7.389, 24.888], [10.969, 11.203, 23.361], [10.968, 2.138, 24.888], [2.216, 7.069, 23.072], [3.802, 6.717, 19.003], [7.289, 3.055, 20.822], [10.888, 3.143, 20.825], [9.322, 9.516, 17.093], [3.968, 4.583, 24.839], [2.218, 3.288, 24.466], [5.423, 9.519, 18.379], [2.185, 1.505, 14.412], [9.784, 10.428, 18.927], [7.182, 9.851, 18.206], [9.706, 3.513, 15.223], [7.497, 6.823, 15.366], [10.378, 6.867, 19.418], [7.995, 8.545, 15.854], [5.867, 4.464, 17.427], [10.037, 7.72, 17.8], [5.485, 11.036, 19.606], [5.163, 4.391, 15.638], [11.056, 2.488, 17.442], [3.553, 7.149, 15.349], [9.066, 2.472, 18.992], [3.566, 1.005, 15.608], [1.954, 8.35, 16.087], [7.354, 3.211, 17.203], [2.373, 4.751, 14.986], [8.868, 0.939, 16.398], [4.1, 5.656, 14.579], [8.963, 6.058, 14.575], [5.518, 3.025, 18.942], [10.377, 6.353, 11.378], [11.033, 5.14, 16.876], [5.699, 5.592, 19.055], [9.212, 2.67, 16.79], [7.894, 10.911, 20.972], [3.29, 2.296, 16.831]]}, "run_times": ["melt and quench of 2 cells with the learned potential PET-MAD, 64 runs (173 atoms): 2,261 to 5,002 s each on 4 vCPUs (AMD EPYC, Intel Xeon).", "r²SCAN relaxation, 128 runs (173 atoms): 143 to 1,154 s each on 16 vCPUs (AMD EPYC, Intel Xeon).", "HSE06 single point, 4 runs (173 atoms): 465 to 1,065 s each on 16 vCPUs (AMD EPYC, Intel Xeon)."]}